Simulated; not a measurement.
{"series": "Ions by the loss of Br from MoOₙClBr, in the gas", "what_changes": "the number of O ligands, n", "about": "These values are gathered from the members' own records, and the series may have further members that aren't given here. A pair of members is compared in the methods that have both. The methods disagree on it if two put it in opposite orders, each by more than any stated margin, and it's otherwise too close to tell if one is within that margin. Signs are counted likewise. A percentage is null where the mean size is within the margin. Agreement between methods doesn't show that they're right.", "quantities": [{"quantity": "the threshold at 0 K of dissociative attachment, with the electron on what is lost, in eV", "methods_and_checks": ["A threshold is the least energy that an electron has to bring for the parts at rest, with no barrier or resonance calculated, and a negative one means that the step gives out energy. Single points in PySCF, in a triple-zeta basis with diffuse functions (quadruple zeta for CCSD(T)), on ωB97X-D3(BJ) structures, with a shared spin–orbit shift and, unless the value is vertical, zero-point energy. A member may never have been made. Each ion has the lowest form that any start reached. Other isomers weren't searched for, and may lie lower. Thresholds of attachment aren't checked against measurements."], "members": [{"member": "e⁻ + MoClBr → MoCl + Br⁻", "ωB97M-V": 0.03, "PBE0-D3(BJ)": 0.06, "r²SCAN-D4": 0.06, "B2GP-PLYP-D3(BJ)": 0.16, "CCSD(T)": 0.05}, {"member": "e⁻ + MoOClBr → MoOCl + Br⁻", "ωB97M-V": 0.48, "PBE0-D3(BJ)": 0.53, "r²SCAN-D4": 0.54, "B2GP-PLYP-D3(BJ)": 0.65, "CCSD(T)": 0.48}, {"member": "e⁻ + MoO2ClBr → MoO2Cl + Br⁻", "ωB97M-V": 0.16, "PBE0-D3(BJ)": 0.35, "r²SCAN-D4": 0.46, "B2GP-PLYP-D3(BJ)": 0.57, "CCSD(T)": 0.31}], "agreement": {"margin": 0.05, "all methods": {"on_each_member's_sign": {"agree": 2, "disagree": 0, "too_close_to_tell": 1}, "on_each_pair's_order": {"agree": 3, "disagree": 0}}, "PBE0-D3(BJ) against ωB97M-V": {"on_each_member's_sign": {"agree": 2, "disagree": 0, "too_close_to_tell": 1}, "on_each_pair's_order": {"agree": 3, "disagree": 0}, "mean_difference": 0.09, "mean_absolute_difference_as_percent_of_the_mean_size": 40.3, "mean_absolute_difference_in_changes_between_members_as_percent_of_their_mean_size": 35.6}, "r²SCAN-D4 against ωB97M-V": {"on_each_member's_sign": {"agree": 2, "disagree": 0, "too_close_to_tell": 1}, "on_each_pair's_order": {"agree": 3, "disagree": 0}, "mean_difference": 0.13, "mean_absolute_difference_as_percent_of_the_mean_size": 58.2, "mean_absolute_difference_in_changes_between_members_as_percent_of_their_mean_size": 60.0}, "B2GP-PLYP-D3(BJ) against ωB97M-V": {"on_each_member's_sign": {"agree": 2, "disagree": 0, "too_close_to_tell": 1}, "on_each_pair's_order": {"agree": 3, "disagree": 0}, "mean_difference": 0.237, "mean_absolute_difference_as_percent_of_the_mean_size": 106.0, "mean_absolute_difference_in_changes_between_members_as_percent_of_their_mean_size": 62.2}, "CCSD(T) against ωB97M-V": {"on_each_member's_sign": {"agree": 2, "disagree": 0, "too_close_to_tell": 1}, "on_each_pair's_order": {"agree": 3, "disagree": 0}, "mean_difference": 0.0567, "mean_absolute_difference_as_percent_of_the_mean_size": 25.4, "mean_absolute_difference_in_changes_between_members_as_percent_of_their_mean_size": 33.3}}}, {"quantity": "the threshold at 0 K of dissociative ionisation, in eV", "methods_and_checks": ["A threshold is the least energy that an electron has to bring for the parts at rest, with no barrier or resonance calculated, and a negative one means that the step gives out energy. Single points in PySCF, in a triple-zeta basis with diffuse functions (quadruple zeta for CCSD(T)), on ωB97X-D3(BJ) structures, with a shared spin–orbit shift and, unless the value is vertical, zero-point energy. A member may never have been made. Each ion has the lowest form that any start reached. Other isomers weren't searched for, and may lie lower. The check that follows covers only the members that are marked as within it. On 16 measured thresholds of dissociative ionisation (of halomethanes, three hydrides and three carbonyls), ωB97M-V is off by a mean of 0.25 eV (2.1%), which passes the limit of 3% that was set beforehand, as do its trends."], "members": [{"member": "e⁻ + MoClBr → MoCl⁺ + Br + 2 e⁻", "ωB97M-V": 11.25, "PBE0-D3(BJ)": 11.46, "r²SCAN-D4": 11.7, "B2GP-PLYP-D3(BJ)": 11.43, "CCSD(T)": 11.46}, {"member": "e⁻ + MoOClBr → MoOCl⁺ + Br + 2 e⁻", "ωB97M-V": 11.97, "PBE0-D3(BJ)": 12.12, "r²SCAN-D4": 12.23, "B2GP-PLYP-D3(BJ)": 12.09, "CCSD(T)": 12.08}, {"member": "e⁻ + MoO2ClBr → MoO2Cl⁺ + Br + 2 e⁻", "ωB97M-V": 12.83, "PBE0-D3(BJ)": 12.96, "r²SCAN-D4": 13.01, "B2GP-PLYP-D3(BJ)": 12.87, "CCSD(T)": 12.86}], "agreement": {"margin": 0.05, "all methods": {"on_each_member's_sign": {"agree": 3, "disagree": 0}, "on_each_pair's_order": {"agree": 3, "disagree": 0}}, "PBE0-D3(BJ) against ωB97M-V": {"on_each_member's_sign": {"agree": 3, "disagree": 0}, "on_each_pair's_order": {"agree": 3, "disagree": 0}, "mean_difference": 0.163, "mean_absolute_difference_as_percent_of_the_mean_size": 1.4, "mean_absolute_difference_in_changes_between_members_as_percent_of_their_mean_size": 5.1}, "r²SCAN-D4 against ωB97M-V": {"on_each_member's_sign": {"agree": 3, "disagree": 0}, "on_each_pair's_order": {"agree": 3, "disagree": 0}, "mean_difference": 0.297, "mean_absolute_difference_as_percent_of_the_mean_size": 2.5, "mean_absolute_difference_in_changes_between_members_as_percent_of_their_mean_size": 17.1}, "B2GP-PLYP-D3(BJ) against ωB97M-V": {"on_each_member's_sign": {"agree": 3, "disagree": 0}, "on_each_pair's_order": {"agree": 3, "disagree": 0}, "mean_difference": 0.113, "mean_absolute_difference_as_percent_of_the_mean_size": 0.9, "mean_absolute_difference_in_changes_between_members_as_percent_of_their_mean_size": 8.9}, "CCSD(T) against ωB97M-V": {"on_each_member's_sign": {"agree": 3, "disagree": 0}, "on_each_pair's_order": {"agree": 3, "disagree": 0}, "mean_difference": 0.117, "mean_absolute_difference_as_percent_of_the_mean_size": 1.0, "mean_absolute_difference_in_changes_between_members_as_percent_of_their_mean_size": 11.4}}}, {"quantity": "the threshold at 0 K of dissociative attachment, with the electron on what remains, in eV", "methods_and_checks": ["A threshold is the least energy that an electron has to bring for the parts at rest, with no barrier or resonance calculated, and a negative one means that the step gives out energy. Single points in PySCF, in a triple-zeta basis with diffuse functions (quadruple zeta for CCSD(T)), on ωB97X-D3(BJ) structures, with a shared spin–orbit shift and, unless the value is vertical, zero-point energy. A member may never have been made. Each ion has the lowest form that any start reached. Other isomers weren't searched for, and may lie lower. Thresholds of attachment aren't checked against measurements."], "members": [{"member": "e⁻ + MoClBr → MoCl⁻ + Br", "note": "The quintet of MoCl⁻ lies too close to its septet to be sure of its spin.", "ωB97M-V": 2.14, "PBE0-D3(BJ)": 2.18, "r²SCAN-D4": 2.21, "B2GP-PLYP-D3(BJ)": 2.32, "CCSD(T)": 2.09}, {"member": "e⁻ + MoOClBr → MoOCl⁻ + Br", "note": "The methods disagree on the spin of MoOCl⁻: the quintet is lower in PBE0-D3(BJ) and r²SCAN-D4, by up to 0.12 eV. The relaxed MoOCl⁻ is taken as the triplet in every method.", "ωB97M-V": 2.19, "PBE0-D3(BJ)": 2.5, "r²SCAN-D4": 2.6, "B2GP-PLYP-D3(BJ)": 2.43, "CCSD(T)": 2.23}, {"member": "e⁻ + MoO2ClBr → MoO2Cl⁻ + Br", "note": "The singlet of MoO2Cl⁻ lies too close to its triplet to be sure of its spin.", "ωB97M-V": 0.83, "PBE0-D3(BJ)": 1.13, "r²SCAN-D4": 1.46, "B2GP-PLYP-D3(BJ)": 1.52, "CCSD(T)": 1.17}], "agreement": {"margin": 0.05, "all methods": {"on_each_member's_sign": {"agree": 3, "disagree": 0}, "on_each_pair's_order": {"agree": 2, "disagree": 0, "too_close_to_tell": 1}}, "PBE0-D3(BJ) against ωB97M-V": {"on_each_member's_sign": {"agree": 3, "disagree": 0}, "on_each_pair's_order": {"agree": 2, "disagree": 0, "too_close_to_tell": 1}, "mean_difference": 0.217, "mean_absolute_difference_as_percent_of_the_mean_size": 12.6, "mean_absolute_difference_in_changes_between_members_as_percent_of_their_mean_size": 19.9}, "r²SCAN-D4 against ωB97M-V": {"on_each_member's_sign": {"agree": 3, "disagree": 0}, "on_each_pair's_order": {"agree": 2, "disagree": 0, "too_close_to_tell": 1}, "mean_difference": 0.37, "mean_absolute_difference_as_percent_of_the_mean_size": 21.5, "mean_absolute_difference_in_changes_between_members_as_percent_of_their_mean_size": 41.2}, "B2GP-PLYP-D3(BJ) against ωB97M-V": {"on_each_member's_sign": {"agree": 3, "disagree": 0}, "on_each_pair's_order": {"agree": 2, "disagree": 0, "too_close_to_tell": 1}, "mean_difference": 0.37, "mean_absolute_difference_as_percent_of_the_mean_size": 21.5, "mean_absolute_difference_in_changes_between_members_as_percent_of_their_mean_size": 37.5}, "CCSD(T) against ωB97M-V": {"on_each_member's_sign": {"agree": 3, "disagree": 0}, "on_each_pair's_order": {"agree": 2, "disagree": 0, "too_close_to_tell": 1}, "mean_difference": 0.11, "mean_absolute_difference_as_percent_of_the_mean_size": 8.3, "mean_absolute_difference_in_changes_between_members_as_percent_of_their_mean_size": 28.7}}}]}